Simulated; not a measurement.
{"formula": "Ti2N", "space_group": "P-3m1", "property": "band gap", "method": {"name": "HSE06, without phonons or spin–orbit coupling", "program": "dft", "known_error": "In our tests HSE06 left no gap in two magnets that are measured to have one of about 1 eV or more."}, "notes": ["The calculation keeps the crystal's symmetry, so it could miss a gap that needs orbitals or charges to order, or atoms to pair."], "caution": "The crystal's structure or ground state is in some doubt; see the notes after the results.", "structure": {"cell": {"a": 2.989, "c": 4.78}, "sites": [["Ti", "2d", "1/3", "2/3", 0.2461], ["N", "1a", 0, 0, 0]], "relaxed_in": "r²SCAN", "starting_structure": "a calculated one from the Alexandria database"}, "values": {"band_gap_eV": 0.0, "sizes_of_the_largest_moments_within_atomic_spheres_μB": {"Ti": 0.12}}, "ground_state": {"method": "r²SCAN", "program": "dft", "energy_above_hull_meV_per_atom": 31, "band_gap_eV": 0.0, "magnetic_order": "ferromagnetic", "kind_of_order_is_decided_in_this_method": false}, "notes_on_the_results": {"notes": ["Neither spin has a gap at the Fermi level in HSE06.", "The remaining notes are on the crystal's structure and ground state.", "The crystal lies 31 meV per atom above another structure of this formula, a measured one (COD 1100031) in space group P4_2/mnm.", "The magnetic order is undecided, since the lowest states are too close to rank with confidence. DFT often gives a metal weak moments that the real one lacks, so this one's may not be real."]}, "run_times": {"this_property": ["HSE06 single point with band energies, 2 runs (3 atoms, 450 k-points, bands at 1 k-point, spin-polarised): 29 to 33 s each on 16 vCPUs (AMD EPYC).", "PBEsol+U single point, 5 runs (3 atoms, 75 k-points, spin-polarised): 5 to 6 s each on 4 vCPUs, summing to 28 s.", "PBEsol+U search for the lowest filling of the orbitals (3 atoms, 75 k-points, spin-polarised, light settings): 3 s on 4 vCPUs (AMD EPYC).", "Together these used 19 vCPU-minutes."]}}